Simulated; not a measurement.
{"formula": "InAs", "crystal": "InAs", "space_group": "F-43m", "property": "how much a point defect lowers the lattice thermal conductivity", "of": {"defect": "Ga on In's site", "site": "4a (0, 0, 0)", "charge": 0, "unpaired_electrons": 0, "guest's_distance_from_that_site_in_r²SCAN_Å": 0.0, "masses_amu": {"Ga": 69.7, "In": 114.8}, "1e20_per_cm3_as_percent_of_the_atoms": 0.29}, "series": ["Defects on In's site in InAs, at a charge of 0, as scatterers of heat", "Ga on In's site in InAs, at each charge, as a scatterer of heat", "Ga on In's site in different crystals, at a charge of 0, as a scatterer of heat"], "method": {"programs": "VASP 6.6.1 for the forces, phono3py 4.13 for three-phonon scattering and the Boltzmann equation, FourPhonon 1.3 for four-phonon scattering, and our own scripts for the sum over the three lowest branches, isotope scattering (by Tamura's formula), relaxations, force constants and T-matrix", "steps": ["The defect's spin and starting structure were taken from a separate search of ours in VASP, among several structures. By that search's energies in r²SCAN+rVV10, set against HSE06's band edges, this is its stable charge for Fermi levels from 0 to 0.43 eV above the valence-band top, in a gap of 0.43 eV.", "It was relaxed in r²SCAN in supercells of 64 and 216 sites, and from r²SCAN's structure in HSE06 and in PBEsol in 64, each at that method's own lattice constants. Since one k-point can distort a defect in the small supercell, r²SCAN relaxed it there with 4 symmetric ones, and the force that one alone then leaves was taken out of the other two methods' relaxations. Its distances and stretching constants are given for the large supercell in r²SCAN, and for the small one in the other two.", "In each of those, force constants were calculated for the guest and its first neighbours, and for any far-moved or spin-bearing atoms and their neighbours, by moves of ±0.02 Å, with symmetry used for equivalent atoms. In r²SCAN's small supercell that was done for the nearest 17 atoms, out to about the second neighbours, and every method takes the outer ones' part from there. HSE06 and PBEsol take the change from the small supercell to the large one from r²SCAN. Further out, to about 12 Å, the change in the force constants comes from the defect's strain and the pure crystal's third-order constants.", "Each phonon's rate of scattering is the T-matrix's, which holds to all orders for one defect in an endless crystal (after Mingo and others, 2010). It's averaged over the defect's orientations, multiplied by the concentration, and added to the phonon's other rates. A rate that is given for a frequency is a weighted mean over the phonons within about 12% of it, each scaled to it as the fourth power (or within about 20% and as the square, for the pure crystal's). So near a sharp resonance it can be far from the rate at that very frequency. Mass and bonds interfere, so their separate parts don't add up to the whole. A resonance here is a frequency at which one scattering channel's phase shift rises through an odd multiple of π/2, where that channel scatters as strongly as it can. It may be sharp or very broad, and is counted only if the shift goes on by at least 0.1π before it falls back. The shifts are found with the crystal's spectrum smoothed over about 0.2% of its highest frequency, so a resonance that needs a sharper feature of that spectrum, such as a flat band's edge, isn't counted. In 200 tests on coarser grids of frequencies and wavevectors, 96% gave the same result within 3%. In the others the lowest resonance moved by up to 60%, or was found on only one grid.", "The pure crystal was relaxed in each method, at 0 K and with no thermal expansion. HSE06's was relaxed in r²SCAN with the hybrid's change in the forces and stress added, as found in a supercell of 64 atoms.", "Its harmonic force constants come from moving each atom by ±0.02 Å, in r²SCAN in a supercell of 216 atoms. HSE06's and PBEsol's are those, plus the method's own difference from r²SCAN in 64 atoms. Each supercell has one k-point, away from Γ, and a cutoff of 420 eV. The host's In has its d shell in the PAW core. The dipoles' long-range part has VASP's Born charges in PBEsol, and the electronic permittivity in HSE06 from our DFT code. It's multiplied by 1.01 in HSE06 and 0.86 in PBEsol, as fitted to their distant force constants.", "Its third- and fourth-order constants were fitted to the forces in small, randomly shaken supercells, in r²SCAN and in PBEsol. HSE06 has no fit of its own. It takes r²SCAN's, with the third order multiplied by 1.03, the ratio of the two methods' cubic forces in one shaken supercell.", "The conductivity is the lattice's alone, with three-phonon, four-phonon and natural isotope scattering, and is a mean over directions unless one is named. Relaxation times were summed over a mesh of 29,791 wavevectors, except in the three lowest branches, which our own script summed over 6,000 distinct ones that crowd towards Γ. There the three- and four-phonon rates are interpolated, with the three-phonon ones near Γ calculated on meshes two and four times as fine. For longer waves than were calculated, both are taken to fall as the square of the frequency. What the full solution of the Boltzmann equation adds to the relaxation times' result was taken from a mesh of 9,261 wavevectors, and the tunnelling between branches was added."], "known_error": "This method missed our pass mark against measurements at 300 K. For 11 impurities that give few free carriers, r²SCAN's added thermal resistivity is typically off by a factor of 1.6, either way, where the mark was 1.5. The worst three are off by 2.5 to 3, and the conductivity itself typically by 22%. Of 21 pairs of their samples that differ clearly, 15 are in the right order. A twelfth impurity gave no result. The change in the force constants is cut off beyond the nearest atoms, in every method alike. Against r²SCAN's own forces for a frozen sound wave, on ten dopants, that put the bonds' part of the scattering off by about 10% in the middle of the acoustic band, and by a typical factor of 1.5 (2.7 at worst) at the lowest frequencies tested, either way. Against published calculations of 12 defects, r²SCAN's added resistivity is within 40% for nine. For three shallow dopants it's about two to four times smaller than theirs, which we haven't explained."}, "results": {"r²SCAN": {"mean_conductivity_at_300_K_W_per_m_K": {"pure": 25.3, "1e17 per cm³": 25.3, "1e18 per cm³": 25.2, "1e19 per cm³": 24.7, "1e20 per cm³": 21.1, "1e21 per cm³": 12.5}, "defects_per_cm3_that_lower_it_by": {"a tenth": 5e+19, "half": 9.7e+20}, "with_1e20_defects_per_cm3": {"fall_at_300_K_percent": 17, "added_thermal_resistivity_at_300_K_m_K_per_kW": 8.0, "conductivity_at_300_K_with_part_of_the_scattering_W_per_m_K": {"the change of mass alone": 23.1, "the change of the bonds alone": 22.8}, "other_conductivities_W_per_m_K": {"at 200 K": {"pure": 42.9, "with_defects": 32.4}, "at 400 K": {"pure": 17.5, "with_defects": 15.3}, "at 600 K": {"pure": 10.3, "with_defects": 9.55}, "with boundaries that limit free paths to 20 nm, at 300 K": {"pure": 3.37, "with_defects": 3.05}, "with boundaries that limit free paths to 100 nm, at 300 K": {"pure": 7.73, "with_defects": 6.57}, "with boundaries that limit free paths to 1000 nm, at 300 K": {"pure": 16.4, "with_defects": 13.3}}, "below_which_half_of_the_heat_is_carried_by_relaxation_times_at_300_K": {"frequency_THz": {"pure": 1.1}, "free_path_nm": {"pure": 420}}, "mean_scattering_rates_of_phonons_at_300_K_per_ns": {"0.5 THz": {"by_the_defects": 0.023, "by_their_mass_alone": 0.0097, "by_their_bonds_alone": 0.012, "in_the_pure_crystal": 2.8}, "1 THz": {"by_the_defects": 0.78, "by_their_mass_alone": 0.24, "by_their_bonds_alone": 0.42, "in_the_pure_crystal": 5.0}, "1.5 THz": {"by_the_defects": 12, "by_their_mass_alone": 3.7, "by_their_bonds_alone": 8.7, "in_the_pure_crystal": 29}, "2 THz": {"by_the_defects": 41, "by_their_mass_alone": 11, "by_their_bonds_alone": 15, "in_the_pure_crystal": 100}}}, "lowest_resonance": {"frequency_THz": 2.4}, "the_guest's_neighbours": [{"to": "4 As", "distance_Å": 2.5, "stretching_constant_eV_per_Å2": 4.5}], "In's_neighbours_in_the_pure_crystal": [{"to": "4 As", "distance_Å": 2.65, "stretching_constant_eV_per_Å2": 5.2}], "principal_stiffnesses_against_moving_that_atom_alone_eV_per_Å2": {"Ga": [7.7, 7.7, 7.7], "In in the pure crystal": [8.2, 8.2, 8.2]}}, "HSE06": {"mean_conductivity_at_300_K_W_per_m_K": {"pure": 28.4, "1e17 per cm³": 28.4, "1e18 per cm³": 28.4, "1e19 per cm³": 27.8, "1e20 per cm³": 24.0, "1e21 per cm³": 14.3}, "defects_per_cm3_that_lower_it_by": {"a tenth": 5.6e+19, "half": "over 1e21"}, "with_1e20_defects_per_cm3": {"fall_at_300_K_percent": 16, "added_thermal_resistivity_at_300_K_m_K_per_kW": 6.5, "conductivity_at_300_K_with_part_of_the_scattering_W_per_m_K": {"the change of mass alone": 26.0, "the change of the bonds alone": 26.1}, "other_conductivities_W_per_m_K": {"at 200 K": {"pure": 47.7, "with_defects": 36.9}, "at 400 K": {"pure": 19.9, "with_defects": 17.6}, "at 600 K": {"pure": 11.9, "with_defects": 11.0}, "with boundaries that limit free paths to 20 nm, at 300 K": {"pure": 3.5, "with_defects": 3.19}, "with boundaries that limit free paths to 100 nm, at 300 K": {"pure": 8.21, "with_defects": 7.08}, "with boundaries that limit free paths to 1000 nm, at 300 K": {"pure": 18.0, "with_defects": 14.9}}, "below_which_half_of_the_heat_is_carried_by_relaxation_times_at_300_K": {"frequency_THz": {"pure": 1.1}, "free_path_nm": {"pure": 470}}, "mean_scattering_rates_of_phonons_at_300_K_per_ns": {"0.5 THz": {"by_the_defects": 0.018, "by_their_mass_alone": 0.0086, "by_their_bonds_alone": 0.0084, "in_the_pure_crystal": 2.5}, "1 THz": {"by_the_defects": 0.53, "by_their_mass_alone": 0.2, "by_their_bonds_alone": 0.25, "in_the_pure_crystal": 4.1}, "1.5 THz": {"by_the_defects": 7.9, "by_their_mass_alone": 2.6, "by_their_bonds_alone": 4.9, "in_the_pure_crystal": 23}, "2 THz": {"by_the_defects": 40, "by_their_mass_alone": 13, "by_their_bonds_alone": 16, "in_the_pure_crystal": 88}}}, "lowest_resonance": {"frequency_THz": 2.5}, "the_guest's_neighbours": [{"to": "4 As", "distance_Å": 2.51, "stretching_constant_eV_per_Å2": 4.5}], "In's_neighbours_in_the_pure_crystal": [{"to": "4 As", "distance_Å": 2.65, "stretching_constant_eV_per_Å2": 5.3}], "principal_stiffnesses_against_moving_that_atom_alone_eV_per_Å2": {"Ga": [7.9, 7.9, 7.9], "In in the pure crystal": [8.4, 8.4, 8.4]}}, "PBEsol": {"mean_conductivity_at_300_K_W_per_m_K": {"pure": 21.6, "1e17 per cm³": 21.6, "1e18 per cm³": 21.5, "1e19 per cm³": 21.0, "1e20 per cm³": 17.9, "1e21 per cm³": 10.9}, "defects_per_cm3_that_lower_it_by": {"a tenth": 4.8e+19, "half": "over 1e21"}, "with_1e20_defects_per_cm3": {"fall_at_300_K_percent": 17, "added_thermal_resistivity_at_300_K_m_K_per_kW": 9.4, "conductivity_at_300_K_with_part_of_the_scattering_W_per_m_K": {"the change of mass alone": 19.7, "the change of the bonds alone": 19.4}, "other_conductivities_W_per_m_K": {"at 200 K": {"pure": 37.1, "with_defects": 27.9}, "at 400 K": {"pure": 14.6, "with_defects": 12.8}, "at 600 K": {"pure": 8.51, "with_defects": 7.87}, "with boundaries that limit free paths to 20 nm, at 300 K": {"pure": 3.21, "with_defects": 2.89}, "with boundaries that limit free paths to 100 nm, at 300 K": {"pure": 7.06, "with_defects": 5.95}, "with boundaries that limit free paths to 1000 nm, at 300 K": {"pure": 14.2, "with_defects": 11.5}}, "below_which_half_of_the_heat_is_carried_by_relaxation_times_at_300_K": {"frequency_THz": {"pure": 1.0}, "free_path_nm": {"pure": 360}}, "mean_scattering_rates_of_phonons_at_300_K_per_ns": {"0.5 THz": {"by_the_defects": 0.03, "by_their_mass_alone": 0.012, "by_their_bonds_alone": 0.016, "in_the_pure_crystal": 3.2}, "1 THz": {"by_the_defects": 1.2, "by_their_mass_alone": 0.33, "by_their_bonds_alone": 0.69, "in_the_pure_crystal": 7.5}, "1.5 THz": {"by_the_defects": 21, "by_their_mass_alone": 6.9, "by_their_bonds_alone": 16, "in_the_pure_crystal": 40}, "2 THz": {"by_the_defects": 35, "by_their_mass_alone": 13, "by_their_bonds_alone": 16, "in_the_pure_crystal": 110}}}, "lowest_resonance": {"frequency_THz": 2.2}, "the_guest's_neighbours": [{"to": "4 As", "distance_Å": 2.5, "stretching_constant_eV_per_Å2": 4.5}], "In's_neighbours_in_the_pure_crystal": [{"to": "4 As", "distance_Å": 2.65, "stretching_constant_eV_per_Å2": 5.2}], "principal_stiffnesses_against_moving_that_atom_alone_eV_per_Å2": {"Ga": [7.6, 7.6, 7.6], "In in the pure crystal": [7.9, 7.9, 7.9]}}}, "agreement": "At 300 K, 1e20 of these defects per cm³ lower the mean conductivity by 17% in r²SCAN, 16% in HSE06 and 17% in PBEsol. So the methods roughly agree on the added resistivity, whose largest value is 1.46 times the smallest. Beside that of the In that it replaces, the guest's mean stiffness is 5% lower in r²SCAN, 5% lower in HSE06 and 4% lower in PBEsol. In every method the changes of mass and of the bonds scatter about equally. The lowest resonance is at 2.4 THz in r²SCAN, 2.5 THz in HSE06 and 2.2 THz in PBEsol.", "structure": {"host": {"cell_in_Å": {"r²SCAN": {"a": 6.131}, "HSE06": {"a": 6.109}, "PBEsol": {"a": 6.123}}, "sites_in_r²SCAN": [["In", "4a", 0.0, 0.0, 0.0], ["As", "4c", 0.25, 0.25, 0.25]], "starting_structure": "a measured one from the Crystallography Open Database"}, "the_guest's_place_in_r²SCAN_as_fractions_of_the_cell": [0.0, 0.0, 0.0], "nearby_atoms_in_r²SCAN_in_Å_from_the_guest_with_x_along_a_and_y_in_the_plane_of_a_and_b": [["Ga", 0.0, 0.0, 0.0], ["As", 1.44, 1.44, 1.44], ["As", -1.44, -1.44, 1.44], ["As", -1.44, 1.44, -1.44], ["As", 1.44, -1.44, -1.44], ["In", 3.03, 3.03, 0.0], ["In", 3.03, 0.0, -3.03], ["In", -3.03, -3.03, 0.0], ["In", -3.03, 0.0, -3.03], ["In", 0.0, 3.03, -3.03], ["In", 3.03, 0.0, 3.03], ["In", 0.0, -3.03, 3.03], ["In", 3.03, -3.03, 0.0], ["In", 0.0, -3.03, -3.03], ["In", -3.03, 3.03, 0.0], ["In", -3.03, 0.0, 3.03], ["In", 0.0, 3.03, 3.03]]}, "notes": {"on all the methods": ["These values are for this defect alone, spread at random, with no clusters or precipitates. The higher concentrations may be far more than the crystal can dissolve.", "Spin–orbit coupling is left out.", "In r²SCAN, the added resistivity at 1e20 per cm³ changes by 1.5% without the finest mesh of wavevectors, by relaxation times, and by 0.66% if the second neighbours' own force constants come from the strain alone.", "The pure crystal's band gap closes, or nearly so, at Γ in r²SCAN and PBEsol. The supercells' k-points avoid Γ, and have a gap.", "The pure crystal's own force constants and scattering rates were calculated once beforehand, in 125 core-hours, which the runs below leave out."]}, "run_times": ["r²SCAN relaxation in VASP, 3 runs (64 to 216 atoms): 442 to 2,611 s each on 32 vCPUs (AMD EPYC, Intel Xeon).", "r²SCAN relaxation in VASP (64 atoms): 256 s on 16 vCPUs (AMD EPYC).", "r²SCAN force constants in VASP (64 atoms): 1,378 s on 16 vCPUs (AMD EPYC).", "the change in the force constants, and the supercell's stability, 4 runs: 2 to 3 s each on 4 vCPUs (AMD EPYC).", "r²SCAN force constants in VASP, 2 runs (216 atoms): 2,889 to 3,300 s each on 32 vCPUs (AMD EPYC, Intel Xeon).", "the T-matrix, and the Boltzmann equation in phono3py, 3 runs: 311 to 773 s each on 16 vCPUs (AMD EPYC).", "the scattering's phase shifts, for any resonances, 3 runs: 102 to 117 s each on 16 vCPUs (AMD EPYC).", "HSE06 relaxation in VASP (64 atoms): 629 s on 16 vCPUs (AMD EPYC).", "HSE06 force constants in VASP (64 atoms): 1,368 s on 16 vCPUs (AMD EPYC).", "PBEsol relaxation in VASP, 3 runs (64 atoms): 29 to 378 s each on 16 vCPUs (AMD EPYC, Intel Xeon).", "PBEsol force constants in VASP (64 atoms): 228 s on 16 vCPUs (AMD EPYC)."]}